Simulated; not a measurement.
{"formula": "Fe3Co2Ir3", "space_group": "Pmmm", "property": "plasma frequency and Fermi velocity", "method": {"name": "r²SCAN", "program": "The DFT code and BoltzTraP2 26.3.1", "known_error": "In our tests on 28 metals, its plasma frequencies missed the measured ones by 13% in the median and were mostly too high, most of all in the magnets Fe and FeSn, at 1.7 and 2.6 times the measured."}, "notes": ["BoltzTraP2 interpolated the bands from 816 irreducible k-points. The sums over the Fermi surface are at 300 K, without spin–orbit coupling. The plasma frequency is Drude's, unscreened. All electrons are taken to have one mean free path λ, which isn't calculated. Correlations that make electrons heavier are left out.", "These are the figures of the magnetic order that is given, and can change much with that order.", "The remaining notes are on the crystal's structure and ground state.", "r²SCAN puts the magnetic metals Cr, Fe and Co too low in energy beside many of their compounds, so one that has been made can seem unstable, most of all where that element is among its competing phases.", "The magnetic orders were compared without spin–orbit coupling, which is strong on Ir, and can change which is lowest.", "r²SCAN can give a metal moments that are too large, or that the real one lacks, and can choose the wrong order."], "caution": "The crystal's structure or ground state is in some doubt; see the notes after the results.", "values": {"plasma_frequency_eV": 4.94, "rms_fermi_velocity_1e5_m_per_s": 4.63, "resistivity_times_mean_free_path_1e-16_ohm_m2": 10.8, "lowest_plasma_frequency_eV": 4.61, "highest_plasma_frequency_eV": 5.27, "resistivity_times_mean_free_path_along_best_axis_1e-16_ohm_m2": 9.42, "resistivity_times_mean_free_path_along_worst_axis_1e-16_ohm_m2": 13.1, "spin_polarisation_of_current_percent": 38}, "structure": {"cell": {"a": 4.074, "b": 4.148, "c": 6.178}, "sites": [["Fe", "1a", 0, 0, 0], ["Fe", "1c", 0, 0, 0.5], ["Fe", "1f", 0.5, 0.5, 0], ["Co", "2r", 0, 0.5, 0.2361], ["Ir", "1h", 0.5, 0.5, 0.5], ["Ir", "2s", 0.5, 0, 0.2341]], "relaxed_in": "r²SCAN", "starting_structure": "a calculated one from the Alexandria database"}, "ground_state": {"method": "r²SCAN", "program": "dft", "energy_above_hull_meV_per_atom": 120, "magnetic_order": "ferromagnetic"}, "notes_on_the_results": {"notes": ["The plasma frequency is 5.27 eV along a, 4.91 along b and 4.61 along c, with a root mean square of 4.94.", "The resistivity times λ is 9.42 × 10⁻¹⁶ Ω m² along a, 10.4 along b and 13.1 along c, with a harmonic mean of 10.8.", "The mean plasma frequency is 4.10 eV for the majority spin and 2.75 eV for the minority spin, which add in squares. In these sums the two spins have 0.18 and 0.39 states per eV and atom, with root-mean-square velocities of 6.86 and 3.11 × 10⁵ m/s. With one relaxation time, the current's spin polarisation is 38%, in favour of the majority spin.", "The remaining notes are on the crystal's structure and ground state.", "The crystal's relaxation moved far from the starting structure."]}, "run_times": {"this_property": ["r²SCAN single point with band energies, 6 runs (8 atoms, 880 k-points, spin-polarised): from 15 s (bands at 320 k-points) to 44 s (bands at 408 k-points) on 16 vCPUs, summing to 3.1 min.", "BoltzTraP2, band interpolation and Boltzmann transport, 3 runs (8 atoms): from 23 s (18 bands, 330 irreducible k-points) to 30 s (17 bands, 816 irreducible k-points) on 4 vCPUs (AMD EPYC), summing to 77 s.", "Together these used 55 vCPU-minutes."]}}